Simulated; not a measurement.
{"fragment": "NH2", "formula": "H2N", "covered_by": "CH2CHCH2*, 2 in the cell, or 2.0 a nm²", "face": "Rh(111)", "about": "Part of a network of reactions for the thermal atomic layer deposition of Rh on itself. The slab was cut from the crystal at rev-vdW-DF2's lattice (a = 3.811 Å), and is 6.6 Å thick, with its lowest 50% of atoms held. In rev-vdW-DF2's tests of this slab with Cl, CO and an adatom, a finer k-mesh than the energies' moved an energy of adsorption by up to 0.01 eV (0.6%), a wider cell (where the site was the same) by 0.04 eV (2.1%), and more held layers by 0.06 eV (3.0%), where the percentages are of those energies' mean size. The clean slab has no moment in rev-vdW-DF2, but r²SCAN+rVV10 has a magnetic state that is 3 meV an atom lower, which isn't used.", "method": "Plane-wave PAW DFT in our DFT code. rev-vdW-DF2 made the structures and vibrations, from starts that learned potentials proposed, and r²SCAN+rVV10, optB88-vdW and RPBE are single points on those structures. optB88-vdW is close kin to rev-vdW-DF2, so their agreement shows little. RPBE has no dispersion, so it binds large fragments too weakly, to the slab and to each other. A star marks what is adsorbed. Energies are electronic, with no zero-point energy unless they say so. PET-MAD ran with D3 dispersion. The slab is Rh64, with its lowest 32 atoms held, in a cell of 1.01 nm² by 22.5 Å, with a dipole correction. Its k-mesh is 2×2 shifted for structures and 3×3 shifted for energies, which are extrapolated from a Gaussian smearing of 0.2 eV. Each energy had a search for lower electronic states. rev-vdW-DF2's also tested for a magnet, and the other methods have spin only where it found one. In a bond or a structure the slab's atoms are marked (s) and the layer's (l), and z is from the slab's highest atom under the layer alone. Atoms count as bonded within 1.22 times the sum of their covalent radii plus 0.1 Å, and hollows of different stacking aren't told apart. Wavenumbers are with the slab held still, so by the reduced mass the stretch of a bond to one of its atoms is too low, by up to about half where that atom is much the lighter. The layer is held still too, so the stretch of a heavy atom's bond to one of its light atoms can be several times too low. The layer's copies are spectators, and whatever the equation names is added to them. Every structure has that same count, which stay whole on the slab but are arranged anew, and its energy is taken against the layer alone, as its own search arranged it, which needn't be the lowest way. What is added can squeeze the spectators into the rest of a small cell, which can cost more than on a wide face at this coverage. Only a metal atom that is added, bare or in a complex, may bond to spectators, and not if one of its ligands is their like. Any other bond to one counts as another species, and so as another step. Whether such a layer would form, or last at a process's temperature, isn't tested here.", "the_layer_alone_in_rev-vdW-DF2": {"copies_by_their_bonds": {"C to 1 Rh (×3)": 2}}, "known_errors": ["Against 9 binding energies of H, O and small molecules on Ru, Rh and Ir, derived from measurements, the mean absolute error was 0.33 eV (29% of the mean size) in rev-vdW-DF2, 0.49 (43%) in r²SCAN+rVV10, 0.33 (29%) in optB88-vdW and 0.29 (25%) in RPBE. In rev-vdW-DF2, all of them were too strong. RPBE's error is mostly that of NH₃ and two alkanes, which it binds too weakly or not at all. In rev-vdW-DF2, 7 differences between them of over 0.2 eV (0.61 on average) were 25% off, and 100% had the right sign. So rev-vdW-DF2 missed our pass mark (0.2 eV and 25%, with differences under 50% off and 85% right in sign). Trends between faces are barely tested. No measured case had a halogen, a precursor or a large ligand, or was on Mo or a compound.", "That check is of clean faces. Among spectators only two values were checked, water's binding among O on Ru and CO's barrier to burning among O on Rh (with 0.44 of a layer, against the measured 0.5), and the mean absolute error was 0.18 eV (20% of the mean size) in rev-vdW-DF2, 0.33 (37%) in r²SCAN+rVV10, 0.18 (21%) in optB88-vdW and 0.27 (30%) in RPBE. These are too few for a pass.", "A lower arrangement may exist. A fragment that is no step's reactant has seldom had such a start.", "Of 161 random states and tops on covered faces, a search twice as long from another seed found one lower by over 0.1 eV for 29 (18%), by 1.12 eV at most, and only a higher one for 25. It found one for 1 of the 2 that had none.", "In 14 random cases with no spin in the narrower cells, VASP's r²SCAN+rVV10 gave the saddles' heights over their two ends within 0.008 eV of this program's on average (1.0% of their mean size), and 0.04 eV at worst."], "search": "The learned potential PET-MAD relaxed 72 starts, and then 32 changes to the lowest. Some were set aside, as it bonded to a spectator (3 starts); a spectator broke up (2 starts). Another learned potential relaxed the lowest again. DFT relaxed 4 of the proposed structures.", "reaction": "NH3(g) → NH2* + 0.5 H2(g)", "its_energy_eV": {"covered": {"rev-vdW-DF2": -0.39, "r²SCAN+rVV10": -0.48, "optB88-vdW": -0.4, "RPBE": 0.19, "range": "0.67 eV, 184% of their mean size (0.09 eV without RPBE)", "signs": "differ, but only by RPBE's"}, "clean": {"rev-vdW-DF2": -0.48, "r²SCAN+rVV10": -0.57, "optB88-vdW": -0.48, "RPBE": 0.08}}, "rise_from_the_clean_face_eV": {"rev-vdW-DF2": 0.1, "r²SCAN+rVV10": 0.09, "optB88-vdW": 0.09, "RPBE": 0.12, "range": "0.03 eV, of values near zero (0.01 eV without RPBE)", "signs": "agree"}, "in_rev-vdW-DF2": {"bonded": "N to 2 Rh", "bonded_on_the_clean_face": "N to 2 Rh", "bonds_to_the_slab_Å": {"N1–Rh(s)": [2.06, 2.06]}, "own_bonds_Å": {"N1–H2": 1.02, "N1–H3": 1.02}, "bader_charge_e": -0.25, "bader_charges_e": {"N1": -0.98, "H2": 0.36, "H3": 0.36}, "work_function_eV": {"the_layer_alone": 4.41, "with_it": 4.1}, "wavenumbers_cm-1": "175 325 472 631 652 701 1467 3315 3411", "to_the_nearest_spectators_Å": ["H3–H(l) 3.33", "H3–C(l) 3.39"], "structure_Å": "N1 0.00 0.00 1.49; H2 -0.71 -0.43 2.09; H3 0.72 0.43 2.08; Rh(s) 0.65 -1.18 -0.08; Rh(s) -0.70 1.12 -0.09; H(l) 3.95 1.15 2.42; C(l) 0.47 3.80 1.99"}, "run_times": ["a search for a fragment's layers with the learned potential PET-MAD (136 atoms): 3,012 s on 16 vCPUs (AMD EPYC).", "anneals by molecular dynamics, and relaxations with a learned potential, and not DFT (80 atoms): 85 s on one shared H100.", "relaxations with a learned potential, and not DFT, 2 runs (80 to 83 atoms): 1 to 2 s each on one shared H100.", "rev-vdW-DF2 relaxation of a slab in our DFT code, 8 runs (80 to 83 atoms): 67 to 110 s each on 16 vCPUs (AMD EPYC, Intel Xeon).", "rev-vdW-DF2 single point on a slab in our DFT code, with a search for lower electronic states, 4 runs (80 to 83 atoms): 34 to 1,005 s each on 16 vCPUs (AMD EPYC, Intel Xeon).", "a search for a fragment's poses with the learned potential PET-MAD (67 atoms): 59 s on 16 vCPUs (AMD EPYC).", "a search for a fragment's poses among spectators with the learned potential PET-MAD (83 atoms): 237 s on 16 vCPUs (AMD EPYC).", "r²SCAN+rVV10 single point on a slab in our DFT code, with a search for lower electronic states, 2 runs (80 to 83 atoms): 276 to 289 s each on 16 vCPUs (AMD EPYC, Intel Xeon).", "optB88-vdW single point on a slab in our DFT code, with a search for lower electronic states, 2 runs (80 to 83 atoms): 48 to 52 s each on 16 vCPUs (AMD EPYC).", "RPBE single point on a slab in our DFT code, with a search for lower electronic states, 2 runs (80 to 83 atoms): 37 to 46 s each on 16 vCPUs (AMD EPYC).", "rev-vdW-DF2 force constants of an adsorbate by finite differences in our DFT code (83 atoms): 655 s on 16 vCPUs (Intel Xeon)."]}